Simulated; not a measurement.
{"formula": "BN", "crystal": "cubic BN", "space_group": "F-43m", "property": "how much a point defect lowers the lattice thermal conductivity", "of": {"defect": "Si on N's site", "site": "4c (0.25, 0.25, 0.25)", "charge": 2, "unpaired_electrons": 3, "guest's_distance_from_that_site_in_r²SCAN_Å": 0.0, "masses_amu": {"Si": 28.1, "N": 14.0}, "1e20_per_cm3_as_percent_of_the_atoms": 0.059}, "series": ["Defects on N's site in cubic BN, at a charge of +2, as scatterers of heat", "Si on N's site in cubic BN, at each charge, as a scatterer of heat", "Si on N's site in different crystals, at a charge of +2, as a scatterer of heat"], "method": {"programs": "VASP 6.6.1 for the forces, phono3py 4.13 for three-phonon scattering and the Boltzmann equation, FourPhonon 1.3 for four-phonon scattering, and our own scripts for the sum over the three lowest branches, isotope scattering (by Tamura's formula), relaxations, force constants and T-matrix", "steps": ["The defect's spin and starting structure were taken from a separate search of ours in VASP, among several structures.", "It was relaxed in r²SCAN in supercells of 64 and 216 sites, and from r²SCAN's structure in HSE06 and in PBEsol in 64, each at that method's own lattice constants, in a uniform background charge, with its spin held. Since one k-point can distort a defect in the small supercell, r²SCAN relaxed it there with 4 symmetric ones, and the force that one alone then leaves was taken out of the other two methods' relaxations. Its distances and stretching constants are given for the large supercell in r²SCAN, and for the small one in the other two. ", "In each of those, force constants were calculated for the guest and its first neighbours, and for any far-moved or spin-bearing atoms and their neighbours, by moves of ±0.02 Å, with symmetry used for equivalent atoms. In r²SCAN's small supercell that was done for the nearest 17 atoms, out to about the second neighbours, and every method takes the outer ones' part from there. HSE06 and PBEsol take the change from the small supercell to the large one from r²SCAN. Further out, to about 7 Å, the change in the force constants comes from the defect's strain and the pure crystal's third-order constants.", "Each phonon's rate of scattering is the T-matrix's, which holds to all orders for one defect in an endless crystal (after Mingo and others, 2010). It's averaged over the defect's orientations, multiplied by the concentration, and added to the phonon's other rates. A rate that is given for a frequency is a weighted mean over the phonons within about 12% of it, each scaled to it as the fourth power (or within about 20% and as the square, for the pure crystal's). So near a sharp resonance it can be far from the rate at that very frequency. Mass and bonds interfere, so their separate parts don't add up to the whole. A resonance here is a frequency at which one scattering channel's phase shift rises through an odd multiple of π/2, where that channel scatters as strongly as it can. It may be sharp or very broad, and is counted only if the shift goes on by at least 0.1π before it falls back. The shifts are found with the crystal's spectrum smoothed over about 0.2% of its highest frequency, so a resonance that needs a sharper feature of that spectrum, such as a flat band's edge, isn't counted. In 200 tests on coarser grids of frequencies and wavevectors, 96% gave the same result within 3%. In the others the lowest resonance moved by up to 60%, or was found on only one grid.", "The pure crystal was relaxed in each method, at 0 K and with no thermal expansion. HSE06's was relaxed in r²SCAN with the hybrid's change in the forces and stress added, as found in a supercell of 64 atoms.", "Its harmonic force constants come from moving each atom by ±0.02 Å, in r²SCAN in a supercell of 216 atoms. HSE06's and PBEsol's are those, plus the method's own difference from r²SCAN in 64 atoms. Each supercell has one k-point, away from Γ, and a cutoff of 420 eV. The dipoles' long-range part has VASP's Born charges in PBEsol, and the electronic permittivity in r²SCAN from our DFT code. It's multiplied by 0.97 in HSE06 and 0.83 in PBEsol, as fitted to their distant force constants.", "Its third- and fourth-order constants were fitted to the forces in small, randomly shaken supercells, in r²SCAN and in PBEsol. HSE06 has no fit of its own. It takes r²SCAN's, with the third order multiplied by 1.06, the ratio of the two methods' cubic forces in one shaken supercell.", "The conductivity is the lattice's alone, with three-phonon, four-phonon and natural isotope scattering, and is a mean over directions unless one is named. Relaxation times were summed over a mesh of 29,791 wavevectors, except in the three lowest branches, which our own script summed over 6,000 distinct ones that crowd towards Γ. There the three- and four-phonon rates are interpolated, with the three-phonon ones near Γ calculated on meshes two and four times as fine. For longer waves than were calculated, both are taken to fall as the square of the frequency. What the full solution of the Boltzmann equation adds to the relaxation times' result was taken from a mesh of 9,261 wavevectors, and the tunnelling between branches was added."], "known_error": "This method missed our pass mark against measurements at 300 K. For 11 impurities that give few free carriers, r²SCAN's added thermal resistivity is typically off by a factor of 1.6, either way, where the mark was 1.5. The worst three are off by 2.5 to 3, and the conductivity itself typically by 22%. Of 21 pairs of their samples that differ clearly, 15 are in the right order. A twelfth impurity gave no result. It's much worse for dopants that give free carriers. For five in Si, 3C-SiC and GaN, the measured added resistivity is typically four times r²SCAN's, and can be far more, probably because the carriers' own scattering is left out. So these values aren't those of a crystal with that many free carriers. The change in the force constants is cut off beyond the nearest atoms, in every method alike. Against r²SCAN's own forces for a frozen sound wave, on ten dopants, that put the bonds' part of the scattering off by about 10% in the middle of the acoustic band, and by a typical factor of 1.5 (2.7 at worst) at the lowest frequencies tested, either way. Against published calculations of 12 defects, r²SCAN's added resistivity is within 40% for nine. For three shallow dopants it's about two to four times smaller than theirs, which we haven't explained."}, "results": {"r²SCAN": {"mean_conductivity_at_300_K_without_free_carriers_W_per_m_K": {"pure": 788, "1e17 per cm³": 786, "1e18 per cm³": 767, "1e19 per cm³": 658, "1e20 per cm³": 382, "1e21 per cm³": 158}, "defects_per_cm3_that_lower_it_by": {"a tenth": 4.9e+18, "half": 9.1e+19}, "with_1e20_defects_per_cm3": {"fall_at_300_K_percent": 52, "added_thermal_resistivity_at_300_K_m_K_per_kW": 1.4, "conductivity_at_300_K_with_part_of_the_scattering_W_per_m_K": {"the change of mass alone": 558, "the change of the bonds alone": 443}, "other_conductivities_W_per_m_K": {"at 200 K": {"pure": 1530, "with_defects": 732}, "at 400 K": {"pure": 588, "with_defects": 304}, "at 600 K": {"pure": 414, "with_defects": 243}, "with boundaries that limit free paths to 20 nm, at 300 K": {"pure": 67.5, "with_defects": 54.0}, "with boundaries that limit free paths to 100 nm, at 300 K": {"pure": 216, "with_defects": 129}, "with boundaries that limit free paths to 1000 nm, at 300 K": {"pure": 535, "with_defects": 243}}, "below_which_half_of_the_heat_is_carried_by_relaxation_times_at_300_K": {"frequency_THz": {"pure": 11}, "free_path_nm": {"pure": 270}}, "mean_scattering_rates_of_phonons_at_300_K_per_ns": {"3 THz": {"by_the_defects": 0.14, "by_their_mass_alone": 0.029, "by_their_bonds_alone": 0.11, "in_the_pure_crystal": 5.4}, "4 THz": {"by_the_defects": 0.48, "by_their_mass_alone": 0.098, "by_their_bonds_alone": 0.35, "in_the_pure_crystal": 9.0}, "6 THz": {"by_the_defects": 3.3, "by_their_mass_alone": 0.59, "by_their_bonds_alone": 1.9, "in_the_pure_crystal": 19}, "8 THz": {"by_the_defects": 29, "by_their_mass_alone": 2.4, "by_their_bonds_alone": 6.6, "in_the_pure_crystal": 27}, "12 THz": {"by_the_defects": 110, "by_their_mass_alone": 28, "by_their_bonds_alone": 140, "in_the_pure_crystal": 39}, "16 THz": {"by_the_defects": 150, "by_their_mass_alone": 63, "by_their_bonds_alone": 160, "in_the_pure_crystal": 69}}}, "lowest_resonance": {"frequency_THz": 9.8}, "the_guest's_neighbours": [{"to": "4 B", "distance_Å": 1.88, "stretching_constant_eV_per_Å2": 16.6}], "N's_neighbours_in_the_pure_crystal": [{"to": "4 B", "distance_Å": 1.56, "stretching_constant_eV_per_Å2": 9.3}], "principal_stiffnesses_against_moving_that_atom_alone_eV_per_Å2": {"Si": [27.6, 27.6, 27.6], "N in the pure crystal": [38.5, 38.5, 38.5]}}, "HSE06": {"mean_conductivity_at_300_K_without_free_carriers_W_per_m_K": {"pure": 879, "1e17 per cm³": 876, "1e18 per cm³": 854, "1e19 per cm³": 726, "1e20 per cm³": 416, "1e21 per cm³": 172}, "defects_per_cm3_that_lower_it_by": {"a tenth": 4.6e+18, "half": 8.5e+19}, "with_1e20_defects_per_cm3": {"fall_at_300_K_percent": 53, "added_thermal_resistivity_at_300_K_m_K_per_kW": 1.3, "conductivity_at_300_K_with_part_of_the_scattering_W_per_m_K": {"the change of mass alone": 621, "the change of the bonds alone": 486}, "other_conductivities_W_per_m_K": {"at 200 K": {"pure": 1720, "with_defects": 805}, "at 400 K": {"pure": 651, "with_defects": 329}, "at 600 K": {"pure": 460, "with_defects": 265}, "with boundaries that limit free paths to 20 nm, at 300 K": {"pure": 69.4, "with_defects": 55.5}, "with boundaries that limit free paths to 100 nm, at 300 K": {"pure": 226, "with_defects": 134}, "with boundaries that limit free paths to 1000 nm, at 300 K": {"pure": 579, "with_defects": 256}}, "below_which_half_of_the_heat_is_carried_by_relaxation_times_at_300_K": {"frequency_THz": {"pure": 11}, "free_path_nm": {"pure": 310}}, "mean_scattering_rates_of_phonons_at_300_K_per_ns": {"3 THz": {"by_the_defects": 0.14, "by_their_mass_alone": 0.028, "by_their_bonds_alone": 0.11, "in_the_pure_crystal": 4.7}, "4 THz": {"by_the_defects": 0.48, "by_their_mass_alone": 0.093, "by_their_bonds_alone": 0.35, "in_the_pure_crystal": 8.4}, "6 THz": {"by_the_defects": 3.3, "by_their_mass_alone": 0.56, "by_their_bonds_alone": 1.9, "in_the_pure_crystal": 16}, "8 THz": {"by_the_defects": 32, "by_their_mass_alone": 2.3, "by_their_bonds_alone": 6.7, "in_the_pure_crystal": 23}, "12 THz": {"by_the_defects": 100, "by_their_mass_alone": 26, "by_their_bonds_alone": 160, "in_the_pure_crystal": 35}, "16 THz": {"by_the_defects": 150, "by_their_mass_alone": 63, "by_their_bonds_alone": 160, "in_the_pure_crystal": 65}}}, "lowest_resonance": {"frequency_THz": 9.8}, "the_guest's_neighbours": [{"to": "4 B", "distance_Å": 1.87, "stretching_constant_eV_per_Å2": 17.8}], "N's_neighbours_in_the_pure_crystal": [{"to": "4 B", "distance_Å": 1.56, "stretching_constant_eV_per_Å2": 10.5}], "principal_stiffnesses_against_moving_that_atom_alone_eV_per_Å2": {"Si": [27.7, 27.8, 27.8], "N in the pure crystal": [40.2, 40.2, 40.2]}}, "PBEsol": {"mean_conductivity_at_300_K_without_free_carriers_W_per_m_K": {"pure": 844, "1e17 per cm³": 841, "1e18 per cm³": 820, "1e19 per cm³": 698, "1e20 per cm³": 399, "1e21 per cm³": 164}, "defects_per_cm3_that_lower_it_by": {"a tenth": 4.6e+18, "half": 8.5e+19}, "with_1e20_defects_per_cm3": {"fall_at_300_K_percent": 53, "added_thermal_resistivity_at_300_K_m_K_per_kW": 1.3, "conductivity_at_300_K_with_part_of_the_scattering_W_per_m_K": {"the change of mass alone": 594, "the change of the bonds alone": 466}, "other_conductivities_W_per_m_K": {"at 200 K": {"pure": 1640, "with_defects": 765}, "at 400 K": {"pure": 626, "with_defects": 316}, "at 600 K": {"pure": 436, "with_defects": 252}, "with boundaries that limit free paths to 20 nm, at 300 K": {"pure": 69.5, "with_defects": 55.4}, "with boundaries that limit free paths to 100 nm, at 300 K": {"pure": 225, "with_defects": 133}, "with boundaries that limit free paths to 1000 nm, at 300 K": {"pure": 566, "with_defects": 251}}, "below_which_half_of_the_heat_is_carried_by_relaxation_times_at_300_K": {"frequency_THz": {"pure": 11}, "free_path_nm": {"pure": 290}}, "mean_scattering_rates_of_phonons_at_300_K_per_ns": {"3 THz": {"by_the_defects": 0.16, "by_their_mass_alone": 0.031, "by_their_bonds_alone": 0.12, "in_the_pure_crystal": 5.2}, "4 THz": {"by_the_defects": 0.53, "by_their_mass_alone": 0.1, "by_their_bonds_alone": 0.39, "in_the_pure_crystal": 9.2}, "6 THz": {"by_the_defects": 3.8, "by_their_mass_alone": 0.63, "by_their_bonds_alone": 2.1, "in_the_pure_crystal": 17}, "8 THz": {"by_the_defects": 39, "by_their_mass_alone": 2.6, "by_their_bonds_alone": 7.5, "in_the_pure_crystal": 23}, "12 THz": {"by_the_defects": 100, "by_their_mass_alone": 32, "by_their_bonds_alone": 170, "in_the_pure_crystal": 37}, "16 THz": {"by_the_defects": 140, "by_their_mass_alone": 59, "by_their_bonds_alone": 150, "in_the_pure_crystal": 69}}}, "lowest_resonance": {"frequency_THz": 9.6}, "the_guest's_neighbours": [{"to": "4 B", "distance_Å": 1.88, "stretching_constant_eV_per_Å2": 17.2}], "N's_neighbours_in_the_pure_crystal": [{"to": "4 B", "distance_Å": 1.56, "stretching_constant_eV_per_Å2": 10.0}], "principal_stiffnesses_against_moving_that_atom_alone_eV_per_Å2": {"Si": [27.1, 27.3, 27.3], "N in the pure crystal": [37.6, 37.6, 37.6]}}}, "agreement": "At 300 K, 1e20 of these defects per cm³ lower the mean conductivity by 52% in r²SCAN, 53% in HSE06 and 53% in PBEsol. So the methods agree closely on the added resistivity, whose largest value is 1.07 times the smallest. Beside that of the N that it replaces, the guest's mean stiffness is 29% lower in r²SCAN, 31% lower in HSE06 and 28% lower in PBEsol. In every method the change of the bonds alone scatters more than that of mass. The lowest resonance is at 9.8 THz in r²SCAN, 9.8 THz in HSE06 and 9.6 THz in PBEsol.", "structure": {"host": {"cell_in_Å": {"r²SCAN": {"a": 3.613}, "HSE06": {"a": 3.597}, "PBEsol": {"a": 3.607}}, "sites_in_r²SCAN": [["B", "4a", 0.0, 0.0, 0.0], ["N", "4c", 0.25, 0.25, 0.25]], "starting_structure": "a measured one from the Crystallography Open Database"}, "the_guest's_place_in_r²SCAN_as_fractions_of_the_cell": [0.25, 0.25, 0.25], "nearby_atoms_in_r²SCAN_in_Å_from_the_guest_with_x_along_a_and_y_in_the_plane_of_a_and_b": [["Si", 0.0, 0.0, 0.0], ["B", -1.08, -1.08, -1.08], ["B", 1.09, 1.09, -1.09], ["B", 1.08, -1.08, 1.08], ["B", -1.08, 1.08, 1.08], ["N", 1.84, 1.84, 0.0], ["N", -1.84, -1.84, 0.0], ["N", -1.84, 0.0, -1.84], ["N", 0.0, 1.84, -1.84], ["N", 1.84, 0.0, 1.84], ["N", 0.0, -1.84, 1.84], ["N", 1.84, -1.84, 0.0], ["N", 0.0, -1.84, -1.84], ["N", 1.84, 0.0, -1.84], ["N", -1.84, 1.84, 0.0], ["N", -1.84, 0.0, 1.84], ["N", 0.0, 1.84, 1.84]]}, "notes": {"on all the methods": ["These values are for this defect alone, spread at random, with no clusters or precipitates. The higher concentrations may be far more than the crystal can dissolve.", "A charged defect comes with free carriers or with other defects that balance its charge, and their own scattering is left out, as is any heat that carriers conduct. For a shallow dopant, the free carriers can scatter more than the dopant does.", "The charge's pull on the ions is included only within the supercell. In 16 tests in r²SCAN, carrying it on to 11 Å by Coulomb's law typically raised the added resistivity by about 10% (from −4 to +21%), so it's probably a little low here, unless other charges screen that pull. The rates at the lowest frequencies typically rose by half, and at most nearly threefold, while some others fell. In 56 more tests it moved the lowest resonance by over 10% in about a tenth, and at most by a factor of two.", "Scattering by the defect's spin, or by its hopping between equivalent distortions, is left out.", "In r²SCAN the defect has less symmetry in the small supercell than in the large one. So where HSE06 and PBEsol split neighbours or stiffnesses that are alike in r²SCAN, that's probably their small supercell's doing.", "Spin–orbit coupling is left out.", "In r²SCAN, the added resistivity at 1e20 per cm³ changes by 1.5% without the finest mesh of wavevectors, by relaxation times, and by 2.3% if the second neighbours' own force constants come from the strain alone.", "In the small supercell, one k-point leaves a force of up to 0.22 eV/Å in r²SCAN on the structure that was relaxed with several. So the defect feels its periodic images strongly there, and the other methods' differences from r²SCAN are less sure.", "The pure crystal's own force constants and scattering rates were calculated once beforehand, in 86 core-hours, which the runs below leave out.", "VASP prints its BRMIX warning once in a charged cell's first, rough run, since that starts from neutral atoms' density. That one is harmless."]}, "run_times": ["r²SCAN relaxation in VASP, 2 runs (64 to 216 atoms): 219 to 1,012 s each on 32 vCPUs (AMD EPYC, Intel Xeon).", "r²SCAN relaxation in VASP (64 atoms): 90 s on 16 vCPUs (AMD EPYC).", "r²SCAN force constants in VASP (64 atoms): 880 s on 16 vCPUs (AMD EPYC).", "the change in the force constants, and the supercell's stability, 4 runs: 1 to 2 s each on 4 vCPUs (AMD EPYC).", "r²SCAN force constants in VASP, 2 runs (216 atoms): 1,223 to 1,940 s each on 32 vCPUs (AMD EPYC, Intel Xeon).", "the T-matrix, and the Boltzmann equation in phono3py, 3 runs: 327 to 384 s each on 16 vCPUs (AMD EPYC, Intel Xeon).", "the scattering's phase shifts, for any resonances, 3 runs: 87 to 101 s each on 16 vCPUs (AMD EPYC, Intel Xeon).", "HSE06 relaxation in VASP (64 atoms): 292 s on 16 vCPUs (AMD EPYC).", "HSE06 single point, with the orbitals' phases, in VASP (64 atoms): 107 s on 16 vCPUs (Intel Xeon).", "HSE06 force constants in VASP (64 atoms): 1,054 s on 16 vCPUs (Intel Xeon).", "PBEsol relaxation in VASP (64 atoms): 39 s on 16 vCPUs (AMD EPYC).", "PBEsol force constants in VASP (64 atoms): 343 s on 16 vCPUs (AMD EPYC)."]}